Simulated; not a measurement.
{"formula": "AgScCr2O8", "space_group": "I-4m2", "property": "surface energy and band edges", "of": {"face": "(1 0 0)", "termination": "O, with O at 0.12 Å and AgScCr2O4 at 1.37 Å beneath it as cut"}, "method": {"name": "r²SCAN on a slab, with HSE06 for the band edges that are marked so", "program": "dft", "known_error": "In our tests on ten faces, ionisation energies were on average 0.4 eV off in HSE06 and 0.8 in r²SCAN, and up to 1.1 and 1.7 too low (MgO), and seven faces' affinities 0.3 and 0.4 eV off on average, and up to 0.9 and 1.2; the surface energy is untested."}, "notes": ["The cut breaks 4.7 Ag–O (2.28 Å) and 4.7 Sc–O (2.20 Å) bonds per nm², for the two new faces together.", "The slab is bare and stoichiometric. A learned potential (PET-OMat) chose its cut and starting positions, from which r²SCAN relaxed it, with its middle held. A reconstruction may have been missed."], "structure": {"cell": {"a": 6.974, "c": 6.085}, "sites": [["Ag", "2a", 0, 0, 0], ["Sc", "2c", 0, 0.5, 0.25], ["Cr", "2b", 0, 0, 0.5], ["Cr", "2d", 0, 0.5, 0.75], ["O", "8i", 0.1965, 0, 0.6505], ["O", "8i", 0.3209, 0, 0.0729]], "relaxed_in": "r²SCAN", "starting_structure": "a calculated one from the Alexandria database", "slab": {"atoms": 120, "thickness_A": 17.4, "surface_cell": {"a": 6.97, "b": 12.17, "gamma": 90.0}}}, "values": {"surface_energy_J_per_m2": 0.19, "ionisation_energy_eV": 6.59, "electron_affinity_eV": 5.78, "ionisation_energy_hse06_eV": 7.23, "electron_affinity_hse06_eV": 5.47, "gap_at_face_eV": 0.82, "tensile_surface_stress_averaged_over_directions_N_per_m": 0.3, "outer_atoms_move_out_from_slab_middle_A": {"O": -0.23}}, "ground_state": {"method": "r²SCAN", "program": "dft", "energy_above_hull_meV_per_atom": 35, "magnetic_order": "none"}, "notes_on_the_results": {"notes": ["Relaxing doubles the face's cell.", "The remaining notes are on the crystal's structure and ground state.", "At its size, the gap in r²SCAN is typically 20 to 40% too narrow, by our tests, and can be under half the real one."]}, "run_times": {"this_property": ["The learned potential PET-OMat, first guess at the structure, which DFT may not use (12 atoms): 9 s on 4 vCPUs (AMD EPYC).", "The learned potential PET-OMat, screening and relaxations of candidate slabs, 2 runs (at most 128 atoms): 4.4 min (1 face) and 13 min (13 faces) on 16 vCPUs (AMD EPYC).", "r²SCAN relaxation in a fixed cell, 4 runs (cell with vacuum): from 79 s (48 atoms, 12 k-points, 10 steps) to 3.0 min (120 atoms, 8 k-points, 7 steps) on 16 vCPUs (Intel Xeon), summing to 8.1 min.", "r²SCAN single point, 6 runs: from 21 s (24 atoms, 150 k-points) to 2.1 min (120 atoms, 15 k-points, cell with vacuum) on 16 vCPUs (Intel Xeon), summing to 6.2 min.", "r²SCAN single point (12 atoms, 195 k-points): 51 s on 4 vCPUs (Intel Xeon).", "r²SCAN single point with band energies, 2 runs (15 k-points, cell with vacuum): 1.9 min (72 atoms, bands at 18 k-points) and 4.4 min (120 atoms, bands at 14 k-points) on 16 vCPUs (Intel Xeon).", "r²SCAN single point with band energies (12 atoms, 5×5×5 k-mesh, bands at 1 k-point): 14 s on 4 vCPUs (Intel Xeon).", "HSE06 single point, 2 runs: 27 s (12 atoms, 5×5×5 k-mesh) and 7.0 min (72 atoms, 6 k-points, cell with vacuum) on 16 vCPUs (Intel Xeon).", "Together these used 12 vCPU-hours.", "These runs were for 2 cuts of its faces together."]}}